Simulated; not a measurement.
{"formula": "KTl2UBr6", "space_group": "R3", "property": "Bader charges", "method": {"name": "r²SCAN+U (U = 1 eV on uranium), with Bader's analysis of the density", "program": "our DFT code", "known_error": "In our tests on over 100 crystals, our DFT code's and VASP's mean charges of an element differed by 0.01 e in the median, and by about 0.3 e at most, in perchlorates, where our DFT code's match a calculation with all the electrons."}, "notes": ["A Bader charge is not an oxidation state: in a salt it's usually smaller, and in an alloy it also counts how the atoms share the space.", "Our own script averages the atoms' charges, and gives any maximum of the density on a bond between two like atoms of a non-metal or metalloid to those atoms.", "The values leave out spin–orbit coupling.", "The remaining notes are on the crystal's structure and ground state.", "The ground state's moments on uranium are the spins alone, without the orbital moments that spin–orbit coupling brings. The real moments on uranium, and their order, may be quite different, or they may vanish.", "In our tests on UO₂, CeO₂ and CeF₃, the gap in r²SCAN+U was about 1 to 3 eV too narrow (against the measured gaps in Chen and Kaltsoyannis, J. Phys. Chem. C 126, 11426, 2022; Lukens et al., Chemical Science, 2023; and Itoh et al., Journal of Luminescence, 2009).", "With spin–orbit coupling a gap in r²SCAN+U is usually too narrow, so it needn't be nearer the real one than the gap without.", "r²SCAN+U can choose the wrong magnetic order, or give one to a crystal that really has none."], "caution": "The crystal's structure or ground state is in some doubt; see the notes after the results.", "values": {"mean_charges_e": {"K": 0.86, "Tl": 0.72, "U": 2.03, "Br": -0.72}, "mean_basin_volumes_Å3": {"K": 22.2, "Tl": 34.8, "U": 23.1, "Br": 43.7}}, "structure": {"cell": {"a": 8.217, "c": 20.606}, "sites": [["K", "3a", 0, 0, 0], ["Tl", "3a", 0, 0, 0.2087], ["Tl", "3a", 0, 0, 0.7178], ["U", "3a", 0, 0, 0.508], ["Br", "9b", 0.0192, 0.7329, 0.5981], ["Br", "9b", 0.0613, 0.3385, 0.101]], "relaxed_in": "r²SCAN+U (U = 1 eV on uranium)", "starting_structure": "a calculated one from the Alexandria database"}, "ground_state": {"method": "r²SCAN+U", "program": "our DFT code", "energy_above_hull_meV_per_atom": 35, "magnetic_order": "ferromagnetic", "kind_of_order_is_decided_in_this_method": false}, "notes_on_the_results": {"notes": ["The basins leave out 6% of the cell, where the density is under 0.001 electrons per bohr³.", "The remaining notes are on the crystal's structure and ground state.", "The magnetic order is undecided, since the lowest states are too close to rank with confidence. The spins lie 8.2 Å or more apart and hardly couple, so they would be paramagnetic at all but the lowest temperatures.", "The gap depends on the order: in r²SCAN+U and on the same k-points, another state, with opposed spins and no net moment, has a gap that is 0.08 eV wider."]}, "run_times": {"this_property": ["Our DFT code, r²SCAN+U single point with Bader charges (10 atoms, 128 k-points, spin-polarised): 31 s on 16 vCPUs (Intel Xeon)."]}}